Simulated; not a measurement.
{"formula": "Y8Ge3PTe4", "space_group": "R-3m", "property": "optical response and colour of a metal", "method": {"name": "r²SCAN+rVV10", "program": "dft", "known_error": "In our tests on 21 metals, its reflectance near 633 nm missed the measured one by 4 percentage points in the median, but by 19 to 28 in copper, TiN and AuAl₂, and in an earlier test by 38 in VN."}, "notes": ["The spectrum is that of independent particles, without local fields or spin–orbit coupling. The free electrons' damping isn't calculated, but taken as 0.1 eV. The transitions between bands are smeared by 0.1 eV, and their lifetimes, which would smooth peaks and dips, are left out.", "A reflectance is a flat surface's at normal incidence, and the colour is that of its mirror reflection in daylight. They and ε are means over polarisations. The film is free-standing and has that mean ε, and the sunlight is AM1.5G. The sphere is far smaller than the wavelength, and a value for a range is a mean over photon energy.", "The lowest plasmon is taken as the first energy at which ε₁ rises through zero with an ε₂ under 2, or under 5 if that zero is sharp. The strongest peak of energy loss can lie far higher."], "values": {"unscreened_plasma_energy_of_free_electrons_eV": 2.7, "least_unscreened_plasma_energy_over_polarisations_eV": 2.47, "polarisation_of_plasmon_and_onset": "across c", "lowest_plasmon_eV": 0.71, "interband_onset_eV": null, "width_of_clear_window_above_plasmon_eV": 0.01, "reflectance_percent": {"450 nm": 33, "550 nm": 35, "633 nm": 38, "650 nm": 38}, "permittivity_at_633_nm": {"ε1": 7.5, "ε2": 11}, "interband_ε2": {"0.5 eV": 0.72, "0.75 eV": 0.96, "1 eV": 2.9, "1.25 eV": 7.6, "1.5 eV": 12, "2 eV": 11, "3 eV": 8.6, "5 eV": 10}, "colour_CIELAB": {"L*": 66, "a*": 2, "b*": 4, "C*": 4}, "sunlight_absorbed_by_an_opaque_piece_percent": 64, "daylight_through_a_10_nm_film_percent": 41, "width_of_hyperbolic_range_eV": 0.0, "absorption_of_a_small_sphere_in_water_um2_per_um3": {"400 to 700 nm": 13, "700 to 1350 nm": 4.3}, "mean_interband_ε2_from_800_to_2500_nm": 4.7}, "structure": {"cell": {"a": 8.41, "c": 21.139}, "sites": [["Y", "6c", 0, 0, 0.24], ["Y", "18h", 0.1665, 0.8335, 0.5723], ["Ge", "9d", 0.5, 0, 0.5], ["P", "3b", 0, 0, 0.5], ["Te", "3a", 0, 0, 0], ["Te", "9e", 0.5, 0, 0]], "relaxed_in": "r²SCAN+rVV10", "starting_structure": "a calculated one from the Alexandria database"}, "ground_state": {"method": "r²SCAN+rVV10", "program": "dft", "energy_above_hull_meV_per_atom": 0, "magnetic_order": "none"}, "notes_on_the_results": {"notes": ["The free electrons' plasma energy is 2.70 eV (2.8 across c and 2.5 along c). The plasmon is given for light polarised across c, where the crystal conducts best. With the transitions between bands, the lowest plasmon lies at 0.71 eV, where that polarisation's ε₁ rises through zero and ε₂, with the free electrons' part, is 3.0. With such a loss a zero counts only if its width is under a fifth of its energy, and this one's width is 0.11 eV, which depends on the assumed damping. By axis, the lowest plasmons are: 0.71 eV across c and 0.67 eV along c.", "Up to 8 eV, the mean ε₂ of the transitions between bands has local peaks of 12 at 1.6 eV and 10 at 5.3 eV. For light polarised across c, the ε₂ of the transitions between bands is already over 1 at 0.3 eV, the lowest energy that is looked at, so no onset is given. But it falls under 1 higher up. Counting only energies below 5 eV, it stays there longest from 0.48 eV, and that stretch ends at 0.72 eV. It stays under 1 from the plasmon up to 0.72 eV, which is a clear window of 0.01 eV, less than the transitions are smeared by.", "Between 0.5 and 5 eV, a small sphere of it in water absorbs with its most prominent peak at 0.65 eV, where its cross-section for each volume is 18 μm² per μm³ and ε is −3.8 + 3.4i for the polarisation that absorbs most. By 5 eV that cross-section has risen further, to 40. The sphere's plasmon needs ε₁ near −3.5 and a small ε₂.", "From 5.44 eV to 5.96 eV, ε₁ is negative for one polarisation and positive for another. But to count as hyperbolic it has to be larger in size than ε₂ in both, and no such range is 0.05 eV wide. Within that stretch it comes nearest at 5.54 eV, where ε is −1.3 + 11i across c and 0.89 + 8.0i along c."]}, "run_times": {"this_property": ["r²SCAN+rVV10 single point with independent-particle optics (16 atoms, 5×5×5 k-mesh, 260 bands, k·p interpolation between the k-points): 48 s on 16 vCPUs (AMD EPYC)."]}}